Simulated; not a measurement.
{"formula": "LaAg", "space_group": "Pm-3m", "property": "phonon-limited electrical resistivity", "method": {"name": "An attempt at harmonic phonons and their coupling to the electrons by linear response in r²SCAN, without spin–orbit coupling", "program": "dft", "known_error": "In our tests, several metals that have been made had an imaginary phonon in PBEsol, and of the 48 that didn't, three had one in r²SCAN."}, "notes": ["The remaining notes are on the crystal's structure and ground state.", "A real form can lie above another if it is made at high pressure or temperature. DFT can also misrank two forms, as r²SCAN puts rutile above anatase, and hcp Co above bcc."], "caution": "The crystal's structure or ground state is in some doubt; see the notes after the results.", "values": {"resistivity_300K_microohm_cm": null}, "structure": {"cell": {"a": 3.816}, "sites": [["La", "1a", 0, 0, 0], ["Ag", "1b", 0.5, 0.5, 0.5]], "relaxed_in": "r²SCAN", "starting_structure": "a calculated one from the Materials Project"}, "ground_state": {"method": "r²SCAN", "program": "dft", "energy_above_hull_meV_per_atom": 8, "magnetic_order": "none"}, "notes_on_the_results": {"notes": ["No value is given. In r²SCAN it has an imaginary harmonic phonon, of 1.8i meV at q = (0.5, 0.5, 0) in the reciprocal axes of the cell that is given, which is small enough to be an error of the meshes or the functional. Over the two modes of that frequency, Ag has 79% of the atoms' mean square displacement and La 21%. Of the mean square motion between Ag and its nearest neighbours (La), 6% is along the bonds and the rest across them. There were 4 runs, in which the phonons' mesh, the k-points and the Fermi surface's mesh stood for supercells of the following widths. At 16, 49 and 119 Å, some phonons came out imaginary between the calculated wavevectors. At 19, 38 and 137 Å, the same happened. At 22, 43 and 140 Å, a calculated phonon was imaginary, at 1.7i meV. At 22, 65 and 140 Å, a calculated phonon was imaginary, at 1.8i meV.", "The remaining notes are on the crystal's structure and ground state.", "The crystal lies 8 meV per atom above another structure of this formula, one built by analogy with a form of LaAu, in space group Pnma."]}, "run_times": {"this_property": ["r²SCAN single point (2 atoms, 256 k-points): 5 s on 4 vCPUs (AMD EPYC).", "r²SCAN relaxation, 2 runs (2 atoms): 5 s (4,000 k-points, 2 steps) and 8 s (13×13×13 k-mesh, 3 steps) on 4 vCPUs.", "r²SCAN DFPT electron–phonon coupling with its ground state, Boltzmann resistivity and Eliashberg equations, completed despite an imaginary phonon, 3 runs (2 atoms): from 2.8 min (1,024 k-points, 128-point q-mesh, 35,152-point fine k- and q-mesh) to 3.4 min (1,458 k-points, 54-point q-mesh, 21,296-point fine k- and q-mesh) on 16 vCPUs (AMD EPYC), summing to 9.2 min.", "r²SCAN DFPT electron–phonon coupling with its ground state, Boltzmann resistivity and Eliashberg equations, completed despite an imaginary phonon (2 atoms, 3,456 k-points, 128-point q-mesh, 35,152-point fine k- and q-mesh): 1.9 min on 60 vCPUs (Intel Xeon).", "Together these used 4.3 vCPU-hours."]}}